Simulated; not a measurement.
{"formula": "RbTlIBr", "space_group": "P4/mmm", "property": "refractive index and optical absorption", "method": {"name": "r²SCAN+rVV10 by independent particles, moved to HSE06's gap, without excitons, local fields, phonons or spin–orbit coupling", "program": "dft", "known_error": "In our tests on 54 crystals with direct gaps over 1.2 eV, it missed the refractive index measured below the gap by 3% on average, while Abbe numbers were about a quarter too high, and absorption near the edge was often only half the measured."}, "notes": ["If p, d or f levels of Tl and I form a band edge, spin–orbit coupling mixes them, which can brighten a weak or forbidden transition, though not one that parity forbids, and can shrink the spread between polarisations.", "The onsets share the error of HSE06's gap. In our tests on ten halides of Tl or Pb, HSE06 without spin–orbit coupling missed the measured gap by 0.3 eV on average, either way.", "In our tests on five halides of Tl or Pb, HSE06's gap with the coupling was 0.4 to 1.0 eV narrower than the measured one.", "The remaining notes are on the crystal's structure and ground state.", "Without spin–orbit coupling, the gap in r²SCAN+rVV10 of a halide of Tl or Pb is typically about 10% too narrow.", "With spin–orbit coupling a gap in r²SCAN+rVV10 is usually too narrow, so it needn't be nearer the real one than the gap without."], "caution": "Some of these results are doubtful; see the notes after them.", "values": {"refractive_index_at_long_wavelengths": 1.95, "electronic_permittivity": 3.81, "refractive_index_at_589_nm": 2.04, "refractive_index_at_589_nm_by_polarisation": {"across c": 1.98, "along c": 2.16}, "birefringence_at_long_wavelengths": 0.133, "birefringence_at_589_nm": 0.173, "abbe_number": 14, "onset_of_direct_absorption_at_1_per_μm_eV": 3.43, "onset_above_band_gap_eV": 0.24, "onset_of_direct_absorption_at_10_per_μm_eV": 4.06, "direct_absorption_at_589_nm_per_μm": 0, "efficiency_of_an_ideal_solar_cell_0.5_μm_thick_by_direct_absorption_percent": 1.7}, "structure": {"cell": {"a": 4.94, "c": 6.879}, "sites": [["Rb", "1a", 0, 0, 0], ["Tl", "1d", 0.5, 0.5, 0.5], ["I", "1c", 0.5, 0.5, 0], ["Br", "1b", 0, 0, 0.5]], "relaxed_in": "r²SCAN+rVV10", "starting_structure": "a calculated one from the Alexandria database"}, "ground_state": {"method": "r²SCAN+rVV10", "program": "dft", "energy_above_hull_meV_per_atom": 59, "magnetic_order": "none"}, "notes_on_the_results": {"notes": ["Every transition is moved up by 0.42 eV, which makes the least direct gap 3.20 eV, as in HSE06. That is also its band gap.", "The transition across r²SCAN+rVV10's least direct gap, at R, is weak: its Kane energy 2|p|²/m is 0.82 eV, as a mean over polarisations (1.2 across c and 0.00 along c). The first transition at that point whose mean Kane energy is 1 eV or more lies 0.72 eV higher.", "Some polarisation reaches 1 per μm at 3.30 eV, and at 3.90 eV all of them do, a spread of 0.61 eV. By axis, it is first reached at 3.30 eV across c and 3.90 eV along c.", "Up to 10 eV, the mean ε₂, smoothed by 0.1 eV, has peaks of 5.3 at 5.3 eV, 4.0 at 6.3 eV and 4.0 at 8.4 eV.", "Sunlight (AM1.5G) offers 1.1 mA/cm² above the band gap of 3.20 eV, of which a film 500 nm thick on a mirror, with no reflection at its front, absorbs 0.7. With only the radiative loss of a perfect absorber with that gap, a film's efficiency would be 1.7%.", "Spin–orbit coupling, which is left out, narrows the least direct gap by 0.41 eV, and may move the onsets by as much. A solar cell's efficiency could be far from this one."]}, "run_times": {"this_property": ["HSE06 single point (4 atoms, 64 k-points): 10 s on 16 vCPUs (Intel Xeon).", "r²SCAN+rVV10 single point with independent-particle optics (4 atoms, 96 k-points, 48-point k-mesh for the optics, 52 bands, k·p interpolation between the k-points): 33 s on 4 vCPUs (Intel Xeon).", "r²SCAN+rVV10 single point with independent-particle optics (4 atoms, 96 k-points, 1 k-point for the optics, 12 empty bands): 16 s on 4 vCPUs (Intel Xeon).", "Together these used 5.9 vCPU-minutes."]}}